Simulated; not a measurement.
{"formula": "Cs3Pb2PaO6", "space_group": "P-3m1", "property": "electric field gradients and quadrupole couplings", "method": {"name": "r²SCAN", "program": "dft", "known_error": "In our tests on 74 crystals, 83 quadrupole couplings of various elements lay typically 10% from the measured ones, and within 25% four times in five, though small ones can be far off."}, "notes": ["The gradients are for atoms at rest. Vzz is the tensor's principal value of largest size. A coupling is the size of eQVzz/h, for the isotope's tabulated quadrupole moment Q (Stone, IAEA, INDC(NDS)-0833, 2021). A site's number counts its element's sites in the structure's order. The gradients are calculated with harder PAW data than usual, which can change the gradients at elements other than Pa by about a tenth.", "Spin–orbit coupling is left out, which can move the gradients at and beside Pb and Pa. In our tests it moved some heavy elements' by next to nothing, and Bi's in Bi₂Se₃ by over half.", "The remaining notes are on the crystal's structure and ground state.", "Few compounds of Pa have been made, so a missing competing phase is likelier than usual.", "Where empty 5f levels set the gap, that in r²SCAN can be far narrower than a hybrid functional's, and we haven't tested it against measurement.", "With spin–orbit coupling a gap in r²SCAN is usually too narrow, so it needn't be nearer the real one than the gap without."], "structure": {"cell": {"a": 6.372, "c": 7.892}, "sites": [["Cs", "1a", 0, 0, 0], ["Cs", "2d", "1/3", "2/3", 0.3365], ["Pb", "2d", "1/3", "2/3", 0.7992], ["Pa", "1b", 0, 0, 0.5], ["O", "6i", 0.1622, 0.8378, 0.6598]], "relaxed_in": "r²SCAN", "starting_structure": "a calculated one from the Alexandria database"}, "values": {"sites": {"Cs1": {"Vzz_1e21_V_per_m2": -19.3, "asymmetry": 0.0, "isotope": "133Cs", "quadrupole_coupling_size_MHz": 1.6, "highest_NQR_line_MHz": 0.344}, "Cs2": {"Vzz_1e21_V_per_m2": 11.8, "asymmetry": 0.0, "isotope": "133Cs", "quadrupole_coupling_size_MHz": 0.981, "highest_NQR_line_MHz": 0.21}, "Pb": {"Vzz_1e21_V_per_m2": -33.7, "asymmetry": 0.0}, "Pa": {"Vzz_1e21_V_per_m2": 3.64, "asymmetry": 0.0, "Vzz_axis": "along c"}, "O": {"Vzz_1e21_V_per_m2": 5.7, "asymmetry": 0.05, "isotope": "17O", "quadrupole_coupling_size_MHz": 3.53, "highest_NQR_line_MHz": 1.06}}}, "ground_state": {"method": "r²SCAN", "program": "dft", "energy_above_hull_meV_per_atom": 0, "magnetic_order": "none"}, "run_times": {"this_property": ["r²SCAN single point with electric field gradients (12 atoms, 144 k-points, 800 eV cutoff): 61 s on 4 vCPUs (Intel Xeon)."]}}